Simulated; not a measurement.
{"material": "amorphous Ge₂₆Te₄₀Se₃₄", "family": "selector and phase-change alloys", "design": {"base": "Te", "second": "Ge", "second_percent": 26, "third": "Se", "third_percent": 34, "fourth": null, "fourth_percent": 0}, "nominal_atomic_percent": {"Ge": 26.0, "Se": 34.0, "Te": 40.0}, "method": "One cell of this glass, which learned potentials quenched from the melt and DFT then relaxed. One cell's values scatter about the glass's. The melts were cooled under a load, which was chosen to bring six trial glasses near their measured densities. So fast a quench leaves more disorder than a real glass has, and the composition may really crystallise or unmix. VASP then calculated the cells in r²SCAN+rVV10 at one k-point, without spin. A cell counts as relaxed if no force is over 0.15 eV/Å. A learned potential proposes how the ions follow a strain or a field, and directions in which it slides are pinned. That can leave one cell's modulus a fifth too high. The moduli are Voigt's averages, an upper bound. Neighbours are counted within 0.4 Å of the sum of their covalent radii but not across four-membered rings, and their means are over the atoms. The mean bond length averages each kind of bond's median. The formation energy is from the elements' crystals and molecules, whose runs had their own cutoff and k-meshes, with no correction. The electrons' responses are plain r²SCAN's. The spectrum is of independent electrons on a finer mesh, with the empty bands raised by HSE06's shift. Tauc's line is fitted where α is 100,000 to 400,000 per cm. The index is at 1550 nm, from that spectrum alone. The index leaves out the defects' absorption, below the Tauc gap or under 0.25 eV in r²SCAN. A nearly gapless cell's index can be a fifth from the others'.", "check_against_measurements": {"summary": "Against measurements on chalcogenide films and glasses, this method's mean error, and its root-mean-square error in a change, were: density 3% low and 4% (32 cases, and 1 with no value); Young's modulus 14% low and 20% (32 cases); index 7% high and 11% (18 cases); dielectric constant κ 4% high and 24% (8 cases, and 2 with no value); Tauc gap 22% low and 29% (27 cases). Over amorphous materials of all sorts, they were 1% high and 2% for 50 bond lengths, and 1% high and 13% for 53 coordination numbers. Between like materials the Tauc gap did no better than predicting no change. There were too few cases to judge dielectric constant κ. No formation energy or thermal conductivity was compared.", "properties": {"density": {"bar": "met", "least_change_taken_as_resolved": "10%"}, "Young's modulus": {"bar": "missed, with an error in a change of 20%, against a bar of 13% and 44% for predicting no change", "least_change_taken_as_resolved": "22%"}, "refractive index": {"bar": "missed, with an error in a change of 11%, against a bar of 3.5% and 22% for predicting no change", "least_change_taken_as_resolved": "13%"}, "mean bond length": {"bar": "missed, with an error in a change of 2.7% among films, against a bar of 2% and 22% for predicting no change", "least_change_taken_as_resolved": "4%"}, "mean coordination number": {"bar": "missed, with an error in a change of 13% (15% among films), against a bar of 10% and 69% for predicting no change", "least_change_taken_as_resolved": "17%"}}, "failed": {"Tauc gap, between like materials": "an error in a change of 29%, against a bar of 9% and 24% for predicting no change"}}, "atoms_in_the_cell": {"Ge": 26, "Se": 34, "Te": 40}, "density_g_per_cm3": 4.985, "youngs_modulus_gpa": 17.863, "mean_coordination": 2.54, "mean_bond_length_angstrom": 2.533, "formation_energy_ev_per_atom": -0.062, "bulk_modulus_gpa": 14.958, "shear_modulus_gpa": 6.866, "failures": [], "structure_from_the_learned_potential": {"cubic_cell_side_angstrom": 14.768, "positions_angstrom": {"Ge": [[5.924, 10.506, 14.615], [6.672, 8.306, 7.385], [12.859, 5.847, 9.087], [1.311, 5.212, 13.213], [4.002, 1.149, 7.582], [1.822, 1.935, 11.724], [8.266, 2.479, 12.532], [1.835, 2.255, 0.391], [9.469, 4.525, 9.237], [12.376, 1.531, 3.987], [9.778, 0.15, 3.499], [4.746, 3.711, 12.588], [8.416, 6.79, 9.533], [11.929, 11.711, 7.89], [2.356, 13.422, 9.916], [13.454, 13.749, 12.898], [0.689, 7.117, 10.036], [8.58, 12.704, 6.73], [2.196, 7.055, 4.969], [11.099, 4.935, 5.997], [14.759, 4.067, 4.669], [13.601, 13.769, 1.483], [4.794, 11.324, 11.884], [5.023, 5.808, 5.019], [0.375, 10.544, 8.828], [7.856, 6.109, 13.347]], "Se": [[1.579, 12.412, 7.909], [2.764, 0.696, 13.453], [6.822, 11.554, 5.6], [2.028, 2.954, 5.153], [5.894, 12.657, 13.554], [5.884, 5.703, 12.05], [0.108, 6.091, 0.297], [2.419, 11.791, 11.639], [9.126, 4.014, 6.94], [1.914, 8.749, 8.826], [3.481, 6.097, 3.192], [13.466, 9.998, 7.228], [0.708, 0.425, 10.238], [8.951, 8.586, 8.04], [8.081, 2.799, 10.162], [13.221, 7.658, 10.581], [11.861, 6.836, 7.184], [3.441, 6.201, 6.796], [6.039, 1.853, 13.203], [13.45, 0.741, 14.691], [9.222, 4.231, 13.838], [0.342, 5.151, 8.752], [9.53, 2.478, 2.841], [2.421, 9.421, 5.272], [3.411, 3.359, 10.644], [4.749, 9.219, 13.0], [5.245, 10.18, 8.061], [0.018, 3.395, 12.377], [14.693, 6.469, 4.806], [2.2, 6.914, 11.84], [6.128, 6.534, 8.867], [11.623, 4.138, 10.143], [10.377, 11.257, 6.17], [3.252, 4.378, 14.424]], "Te": [[7.356, 14.262, 2.409], [0.927, 10.464, 3.476], [11.602, 0.896, 11.571], [2.548, 8.659, 1.303], [7.731, 11.471, 3.177], [13.768, 3.244, 2.44], [8.434, 12.933, 9.381], [11.36, 12.106, 13.855], [6.983, 2.563, 2.121], [14.658, 14.692, 3.731], [10.672, 8.347, 3.756], [1.422, 1.72, 7.403], [10.598, 0.546, 8.773], [3.872, 13.86, 1.942], [12.97, 3.032, 6.371], [7.522, 7.226, 0.937], [8.879, 0.438, 6.125], [8.97, 7.891, 11.805], [11.256, 12.695, 1.809], [5.211, 0.029, 5.581], [14.024, 11.036, 11.117], [12.883, 14.136, 7.675], [12.453, 5.571, 14.34], [11.264, 11.309, 10.377], [9.44, 0.196, 13.069], [3.826, 1.819, 2.217], [10.446, 5.598, 3.566], [11.698, 8.232, 14.274], [4.661, 14.454, 9.661], [8.399, 9.701, 0.157], [3.276, 13.157, 4.567], [6.031, 3.37, 5.06], [14.041, 12.265, 5.009], [6.706, 10.661, 10.06], [4.692, 10.349, 2.135], [5.435, 3.255, 7.854], [12.759, 8.845, 1.989], [0.697, 12.477, 0.067], [0.48, 9.761, 14.481], [6.548, 7.926, 4.854]]}}, "structure_relaxed_by_dft": {"cubic_cell_side_angstrom": 14.772, "positions_angstrom": {"Ge": [[5.933, 10.502, 14.62], [6.524, 8.295, 7.339], [12.812, 5.898, 9.171], [1.341, 5.16, 13.253], [4.066, 1.269, 7.466], [1.886, 1.916, 11.763], [8.315, 2.485, 12.562], [1.881, 2.213, 0.42], [9.418, 4.563, 9.277], [12.031, 1.674, 4.035], [9.809, 0.031, 3.515], [4.793, 3.684, 12.603], [8.339, 6.819, 9.53], [11.996, 11.681, 7.928], [2.461, 13.463, 9.842], [13.441, 13.769, 12.838], [0.688, 7.127, 10.097], [8.601, 12.677, 6.79], [2.124, 6.967, 4.984], [11.095, 5.041, 6.096], [14.687, 3.997, 4.724], [13.703, 13.754, 1.472], [4.892, 11.341, 11.857], [4.935, 5.713, 4.953], [0.426, 10.539, 8.863], [7.867, 6.131, 13.351]], "Se": [[1.56, 12.421, 7.887], [2.859, 0.669, 13.487], [6.84, 11.563, 5.608], [1.951, 2.823, 5.123], [6.078, 12.634, 13.461], [5.9, 5.696, 12.055], [0.139, 5.997, 0.355], [2.577, 11.882, 11.616], [9.132, 4.028, 6.979], [1.996, 8.766, 8.968], [3.36, 5.982, 3.154], [13.524, 9.959, 7.286], [0.786, 0.404, 10.263], [8.821, 8.564, 7.933], [8.044, 2.819, 10.196], [13.235, 7.707, 10.661], [11.734, 6.951, 7.35], [3.389, 5.986, 6.772], [6.09, 1.818, 13.21], [13.528, 0.725, 14.666], [9.194, 4.245, 13.924], [0.281, 5.178, 8.791], [9.921, 2.444, 3.005], [2.364, 9.329, 5.265], [3.445, 3.343, 10.668], [4.782, 9.236, 12.941], [5.152, 10.224, 7.987], [0.05, 3.306, 12.481], [14.621, 6.406, 4.78], [2.209, 6.89, 11.894], [6.017, 6.608, 8.924], [11.562, 4.179, 10.215], [10.434, 11.27, 6.201], [3.305, 4.354, 14.446]], "Te": [[7.432, 14.253, 2.306], [0.806, 10.359, 3.483], [11.611, 0.905, 11.565], [2.607, 8.539, 1.115], [7.824, 11.661, 3.214], [13.737, 3.166, 2.503], [8.502, 12.907, 9.46], [11.403, 12.066, 13.785], [6.418, 3.111, 1.935], [0.001, 14.583, 3.684], [10.753, 8.392, 3.819], [1.453, 1.678, 7.424], [10.556, 0.476, 8.751], [3.599, 14.081, 1.824], [12.921, 3.171, 6.513], [7.526, 7.2, 0.949], [8.812, 0.406, 6.199], [8.994, 7.92, 11.797], [11.367, 12.647, 1.737], [5.234, 0.09, 5.437], [14.025, 11.023, 11.136], [12.908, 14.13, 7.753], [12.511, 5.473, 14.371], [11.287, 11.262, 10.407], [9.517, 0.232, 13.169], [3.882, 1.997, 2.392], [10.422, 5.665, 3.668], [11.695, 8.131, 14.309], [4.744, 14.519, 9.507], [8.4, 9.685, 0.214], [3.443, 13.095, 4.468], [6.253, 3.476, 4.913], [14.021, 12.212, 4.867], [6.667, 10.627, 9.963], [4.394, 10.412, 1.992], [5.527, 3.344, 7.801], [12.797, 8.794, 1.99], [0.796, 12.47, 14.755], [0.53, 9.785, 14.386], [6.254, 7.984, 4.811]]}}, "run_times": ["melt and quench on a learned NEP in LAMMPS, and an anneal on PET-MAD-S 1.6, 6 runs (100 atoms): 653 to 750 s each on 4 vCPUs (Intel Xeon).", "r²SCAN+rVV10 relaxation in VASP, 6 runs (100 atoms): 581 to 1,576 s each on 16 vCPUs (AMD EPYC, Intel Xeon).", "r²SCAN response to a field in VASP, 2 runs (100 atoms): 2,668 to 3,397 s each on 16 vCPUs (AMD EPYC).", "r²SCAN+rVV10 force constants in VASP, 2 runs (100 atoms): 754 to 819 s each on 16 vCPUs (AMD EPYC).", "r²SCAN+rVV10 elastic constants in VASP, 6 runs (100 atoms): 766 to 2,098 s each on 16 vCPUs (AMD EPYC, Intel Xeon).", "HSE06 levels in VASP, 4 runs (100 atoms): 221 to 1,354 s each on 16 vCPUs (AMD EPYC).", "r²SCAN optical spectrum in VASP, 4 runs (100 atoms): 462 to 863 s each on 16 vCPUs (AMD EPYC, Intel Xeon).", "r²SCAN response to a field in VASP, with no result, 2 runs: 526 to 8,343 s each on 16 vCPUs (AMD EPYC)."]}